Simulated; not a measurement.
{"material": "P in Ag", "family": "solutes and stacking faults in silver and gold", "design": {"metal": "Ag", "solute": "P"}, "subject": "A solute's effect on the intrinsic stacking fault of an fcc metal", "method": "The DFT code: r²SCAN with PAW at 420 eV and Gaussian smearing of 0.2 eV, extrapolated to none. Periodic stacks of six close-packed layers of four atoms, with and without an intrinsic fault, have their atoms relaxed in a fixed cell, on a mesh of 15×15×5 k-points, or 17×17×6 in Cu. A solute's volume comes from the stress in a cube of 108 atoms, which the learned potential PET-OMat relaxes first. It has 6×6×6 k-points, or 3×3×3 where a solute off centre leaves too little symmetry, which moved three solutes' volumes by 0.3 to 0.8 Å³. Solutes from Ti to Co, Nb to Ru and Ta to Os are given a starting spin. If PET-OMat finds that a rattle lowers any stack with the solute, all four start from its rattled minima. Those stacks, and the ones with spin in Ag or Au, have 11×11×4 k-points, or 13×13×5 in Cu.", "check_against_measurements": {"summary": "Six pure metals' faults were compared with the medians of electron microscopy's values (among them Cockayne 1971, Stobbs 1971, Jenkins 1972, Carter 1977, Mills 1989 and Balk 2001), and the ratio between two of them was about 30% off. Five solutes' slopes were 1.6 mJ/m² off for each at.%, against 2.7 for predicting no change: Sn in Ag (Ruff 1967), and in Cu, where ours were all steeper, Al (Carter 1977 and others), Mn (Phil. Mag. A 56, 161, 1987), Zn (Howie 1961) and Ge (J. Phys. Soc. Japan 18 Suppl. II, 118, 1963), the last two being single alloys of 8 to 10 at.% that we set against other studies' pure Cu. A sixth, Mg in Al (Kritzinger 1967), whose measured change is within its own error, was missed by 36. Those slopes took the pure metal as the zero. After tests in thicker stacks the third layer replaced it, and the same five are then 0.95 mJ/m² off, which is no fresh test. Differences between solutes were tested only within Cu, while nothing checks a solute in Au or the added volume.", "properties": {"slope of the stacking-fault energy": {"bar": "missed, with an error of 1.6 mJ/m² on five solutes in Cu and Ag, which is just at the bar and beats the 2.7 of predicting no change, though counting an imprecise measurement in Al would make both about 15, and the slope's zero has since been changed", "least_change_taken_as_resolved": "2.4 mJ/m² per at.%"}}}, "limits": "All is at 0 K. The solute takes the place of a metal atom and lies at random, so it doesn't gather at the fault, and whether it would dissolve or precipitate isn't tested. Each solute has six images of itself two bond lengths away in its layer, with their spins parallel. The third layer is the slope's zero, which leaves out whatever the solute does from afar, as by swelling the lattice. For six solutes in Cu, five of them picked since their third layer lay far from the pure metal's value, stacks of twelve layers gave slopes within 1.0 mJ/m² of these with their own farthest layer as the zero, and within 2.6 with the pure metal as the zero. All four slopes that were checked in Cu were 0.4 to 1.2 mJ/m² too negative, so the sign of a slope smaller than that is unsure. A solute with spin starts from one state in each cell, and no lower one is sought. In the DFT code, another start lowered the unrelaxed stack with the solute beside the fault by 0.04 to 0.06 eV for Ti in Ag, by 0.02 for V in Au, and by under 0.01 for six other pairs. There 0.01 eV is 0.4 mJ/m² in the slope, so the sign of Ti's in Ag is unsure.", "values": [{"property": "volume that one dissolved atom adds", "value": -1.356, "unit": "Å³"}, {"property": "stacking-fault energy of the pure metal", "value": 18.212, "unit": "mJ/m²"}, {"property": "slope of the stacking-fault energy", "value": -2.195, "unit": "mJ/m² per at.%"}], "report": "Ag is fcc here, with a = 4.105 Å and a bulk modulus of 102 GPa.\nIn the grain, P (in place of one Ag, 12 neighbours at 2.89 Å and the next at 4.12) changes the volume by -1.36 Å³, or -8% of one Ag atom's. The learned potential PET-OMat relaxed that cell, and r²SCAN's forces on it were too small to ask for a further step.\nAt 0 K, the intrinsic stacking fault of pure Ag costs 18.2 mJ/m². With P as a quarter of the first, second or third layer from the fault, it costs 0.0, 11.6 or 19.5. In so thin a stack the solute's images can shift all three alike, so the third is taken as the zero. A random solution has the first two's differences from it on both sides of the fault, so each at.% changes the fault's energy by -2.20 mJ/m².", "cells": [{"cell": "clean grain", "dft_version": "0.2.0", "k_mesh": [6, 6, 6], "energy_eV": -821225.5032094361, "stress_GPa": [[0.0319, -0.0, 0.0], [-0.0, 0.0319, -0.0], [0.0, -0.0, 0.0319]], "total_site_moment_bohr_magnetons": 0.0, "start_made_by": "the ideal lattice", "start_angstrom": {"symbols": ["Ag", "Ag", "Ag", "Ag", "Ag", "Ag", "Ag", "Ag", "Ag", "Ag", "Ag", "Ag", "Ag", "Ag", "Ag", "Ag", "Ag", "Ag", "Ag", "Ag", "Ag", "Ag", "Ag", "Ag", "Ag", "Ag", "Ag", "Ag", "Ag", "Ag", "Ag", "Ag", "Ag", "Ag", "Ag", "Ag", "Ag", "Ag", "Ag", "Ag", "Ag", "Ag", "Ag", "Ag", "Ag", "Ag", "Ag", "Ag", "Ag", "Ag", "Ag", "Ag", "Ag", "Ag", "Ag", "Ag", "Ag", "Ag", "Ag", "Ag", "Ag", "Ag", "Ag", "Ag", "Ag", "Ag", "Ag", "Ag", "Ag", "Ag", "Ag", "Ag", "Ag", "Ag", "Ag", "Ag", "Ag", "Ag", "Ag", "Ag", "Ag", "Ag", "Ag", "Ag", "Ag", "Ag", "Ag", "Ag", "Ag", "Ag", "Ag", "Ag", "Ag", "Ag", "Ag", "Ag", "Ag", "Ag", "Ag", "Ag", "Ag", "Ag", "Ag", "Ag", "Ag", "Ag", "Ag", "Ag"], "cell": [[12.3144, 0.0, 0.0], [0.0, 12.3144, 0.0], [0.0, 0.0, 12.3144]], "positions": [[0.0, 0.0, 0.0], [0.0, 2.0524, 2.0524], [2.0524, 0.0, 2.0524], [2.0524, 2.0524, 0.0], [0.0, 0.0, 4.1048], [0.0, 2.0524, 6.1572], [2.0524, 0.0, 6.1572], [2.0524, 2.0524, 4.1048], [0.0, 0.0, 8.2096], [0.0, 2.0524, 10.262], [2.0524, 0.0, 10.262], [2.0524, 2.0524, 8.2096], [0.0, 4.1048, 0.0], [0.0, 6.1572, 2.0524], [2.0524, 4.1048, 2.0524], [2.0524, 6.1572, 0.0], [0.0, 4.1048, 4.1048], [0.0, 6.1572, 6.1572], [2.0524, 4.1048, 6.1572], [2.0524, 6.1572, 4.1048], [0.0, 4.1048, 8.2096], [0.0, 6.1572, 10.262], [2.0524, 4.1048, 10.262], [2.0524, 6.1572, 8.2096], [0.0, 8.2096, 0.0], [0.0, 10.262, 2.0524], [2.0524, 8.2096, 2.0524], [2.0524, 10.262, 0.0], [0.0, 8.2096, 4.1048], [0.0, 10.262, 6.1572], [2.0524, 8.2096, 6.1572], [2.0524, 10.262, 4.1048], [0.0, 8.2096, 8.2096], [0.0, 10.262, 10.262], [2.0524, 8.2096, 10.262], [2.0524, 10.262, 8.2096], [4.1048, 0.0, 0.0], [4.1048, 2.0524, 2.0524], [6.1572, 0.0, 2.0524], [6.1572, 2.0524, 0.0], [4.1048, 0.0, 4.1048], [4.1048, 2.0524, 6.1572], [6.1572, 0.0, 6.1572], [6.1572, 2.0524, 4.1048], [4.1048, 0.0, 8.2096], [4.1048, 2.0524, 10.262], [6.1572, 0.0, 10.262], [6.1572, 2.0524, 8.2096], [4.1048, 4.1048, 0.0], [4.1048, 6.1572, 2.0524], [6.1572, 4.1048, 2.0524], [6.1572, 6.1572, 0.0], [4.1048, 4.1048, 4.1048], [4.1048, 6.1572, 6.1572], [6.1572, 4.1048, 6.1572], [6.1572, 6.1572, 4.1048], [4.1048, 4.1048, 8.2096], [4.1048, 6.1572, 10.262], [6.1572, 4.1048, 10.262], [6.1572, 6.1572, 8.2096], [4.1048, 8.2096, 0.0], [4.1048, 10.262, 2.0524], [6.1572, 8.2096, 2.0524], [6.1572, 10.262, 0.0], [4.1048, 8.2096, 4.1048], [4.1048, 10.262, 6.1572], [6.1572, 8.2096, 6.1572], [6.1572, 10.262, 4.1048], [4.1048, 8.2096, 8.2096], [4.1048, 10.262, 10.262], [6.1572, 8.2096, 10.262], [6.1572, 10.262, 8.2096], [8.2096, 0.0, 0.0], [8.2096, 2.0524, 2.0524], [10.262, 0.0, 2.0524], [10.262, 2.0524, 0.0], [8.2096, 0.0, 4.1048], [8.2096, 2.0524, 6.1572], [10.262, 0.0, 6.1572], [10.262, 2.0524, 4.1048], [8.2096, 0.0, 8.2096], [8.2096, 2.0524, 10.262], [10.262, 0.0, 10.262], [10.262, 2.0524, 8.2096], [8.2096, 4.1048, 0.0], [8.2096, 6.1572, 2.0524], [10.262, 4.1048, 2.0524], [10.262, 6.1572, 0.0], [8.2096, 4.1048, 4.1048], [8.2096, 6.1572, 6.1572], [10.262, 4.1048, 6.1572], [10.262, 6.1572, 4.1048], [8.2096, 4.1048, 8.2096], [8.2096, 6.1572, 10.262], [10.262, 4.1048, 10.262], [10.262, 6.1572, 8.2096], [8.2096, 8.2096, 0.0], [8.2096, 10.262, 2.0524], [10.262, 8.2096, 2.0524], [10.262, 10.262, 0.0], [8.2096, 8.2096, 4.1048], [8.2096, 10.262, 6.1572], [10.262, 8.2096, 6.1572], [10.262, 10.262, 4.1048], [8.2096, 8.2096, 8.2096], [8.2096, 10.262, 10.262], [10.262, 8.2096, 10.262], [10.262, 10.262, 8.2096]]}, "relaxed_by_dft_angstrom": {"symbols": ["Ag", "Ag", "Ag", "Ag", "Ag", "Ag", "Ag", "Ag", "Ag", "Ag", "Ag", "Ag", "Ag", "Ag", "Ag", "Ag", "Ag", "Ag", "Ag", "Ag", "Ag", "Ag", "Ag", "Ag", "Ag", "Ag", "Ag", "Ag", "Ag", "Ag", "Ag", "Ag", "Ag", "Ag", "Ag", "Ag", "Ag", "Ag", "Ag", "Ag", "Ag", "Ag", "Ag", "Ag", "Ag", "Ag", "Ag", "Ag", "Ag", "Ag", "Ag", "Ag", "Ag", "Ag", "Ag", "Ag", "Ag", "Ag", "Ag", "Ag", "Ag", "Ag", "Ag", "Ag", "Ag", "Ag", "Ag", "Ag", "Ag", "Ag", "Ag", "Ag", "Ag", "Ag", "Ag", "Ag", "Ag", "Ag", "Ag", "Ag", "Ag", "Ag", "Ag", "Ag", "Ag", "Ag", "Ag", "Ag", "Ag", "Ag", "Ag", "Ag", "Ag", "Ag", "Ag", "Ag", "Ag", "Ag", "Ag", "Ag", "Ag", "Ag", "Ag", "Ag", "Ag", "Ag", "Ag", "Ag"], "cell": [[12.3144, 0.0, 0.0], [0.0, 12.3144, 0.0], [0.0, 0.0, 12.3144]], "positions": [[0.0, 0.0, 0.0], [0.0, 2.0524, 2.0524], [2.0524, 0.0, 2.0524], [2.0524, 2.0524, 0.0], [0.0, 0.0, 4.1048], [0.0, 2.0524, 6.1572], [2.0524, 0.0, 6.1572], [2.0524, 2.0524, 4.1048], [0.0, 0.0, 8.2096], [0.0, 2.0524, 10.262], [2.0524, 0.0, 10.262], [2.0524, 2.0524, 8.2096], [0.0, 4.1048, 0.0], [0.0, 6.1572, 2.0524], [2.0524, 4.1048, 2.0524], [2.0524, 6.1572, 0.0], [0.0, 4.1048, 4.1048], [0.0, 6.1572, 6.1572], [2.0524, 4.1048, 6.1572], [2.0524, 6.1572, 4.1048], [0.0, 4.1048, 8.2096], [0.0, 6.1572, 10.262], [2.0524, 4.1048, 10.262], [2.0524, 6.1572, 8.2096], [0.0, 8.2096, 0.0], [0.0, 10.262, 2.0524], [2.0524, 8.2096, 2.0524], [2.0524, 10.262, 0.0], [0.0, 8.2096, 4.1048], [0.0, 10.262, 6.1572], [2.0524, 8.2096, 6.1572], [2.0524, 10.262, 4.1048], [0.0, 8.2096, 8.2096], [0.0, 10.262, 10.262], [2.0524, 8.2096, 10.262], [2.0524, 10.262, 8.2096], [4.1048, 0.0, 0.0], [4.1048, 2.0524, 2.0524], [6.1572, 0.0, 2.0524], [6.1572, 2.0524, 0.0], [4.1048, 0.0, 4.1048], [4.1048, 2.0524, 6.1572], [6.1572, 0.0, 6.1572], [6.1572, 2.0524, 4.1048], [4.1048, 0.0, 8.2096], [4.1048, 2.0524, 10.262], [6.1572, 0.0, 10.262], [6.1572, 2.0524, 8.2096], [4.1048, 4.1048, 0.0], [4.1048, 6.1572, 2.0524], [6.1572, 4.1048, 2.0524], [6.1572, 6.1572, 0.0], [4.1048, 4.1048, 4.1048], [4.1048, 6.1572, 6.1572], [6.1572, 4.1048, 6.1572], [6.1572, 6.1572, 4.1048], [4.1048, 4.1048, 8.2096], [4.1048, 6.1572, 10.262], [6.1572, 4.1048, 10.262], [6.1572, 6.1572, 8.2096], [4.1048, 8.2096, 0.0], [4.1048, 10.262, 2.0524], [6.1572, 8.2096, 2.0524], [6.1572, 10.262, 0.0], [4.1048, 8.2096, 4.1048], [4.1048, 10.262, 6.1572], [6.1572, 8.2096, 6.1572], [6.1572, 10.262, 4.1048], [4.1048, 8.2096, 8.2096], [4.1048, 10.262, 10.262], [6.1572, 8.2096, 10.262], [6.1572, 10.262, 8.2096], [8.2096, 0.0, 0.0], [8.2096, 2.0524, 2.0524], [10.262, 0.0, 2.0524], [10.262, 2.0524, 0.0], [8.2096, 0.0, 4.1048], [8.2096, 2.0524, 6.1572], [10.262, 0.0, 6.1572], [10.262, 2.0524, 4.1048], [8.2096, 0.0, 8.2096], [8.2096, 2.0524, 10.262], [10.262, 0.0, 10.262], [10.262, 2.0524, 8.2096], [8.2096, 4.1048, 0.0], [8.2096, 6.1572, 2.0524], [10.262, 4.1048, 2.0524], [10.262, 6.1572, 0.0], [8.2096, 4.1048, 4.1048], [8.2096, 6.1572, 6.1572], [10.262, 4.1048, 6.1572], [10.262, 6.1572, 4.1048], [8.2096, 4.1048, 8.2096], [8.2096, 6.1572, 10.262], [10.262, 4.1048, 10.262], [10.262, 6.1572, 8.2096], [8.2096, 8.2096, 0.0], [8.2096, 10.262, 2.0524], [10.262, 8.2096, 2.0524], [10.262, 10.262, 0.0], [8.2096, 8.2096, 4.1048], [8.2096, 10.262, 6.1572], [10.262, 8.2096, 6.1572], [10.262, 10.262, 4.1048], [8.2096, 8.2096, 8.2096], [8.2096, 10.262, 10.262], [10.262, 8.2096, 10.262], [10.262, 10.262, 8.2096]]}}, {"cell": "grain with one P", "site": "in place of one Ag, 12 neighbours at 2.89 Å and the next at 4.12", "energy_from_the_grain_eV": 0.0, "k_mesh": [6, 6, 6], "energy_eV": -814380.0024354869, "stress_GPa": [[0.1061, -0.0, -0.0], [-0.0, 0.1061, -0.0], [-0.0, -0.0, 0.1061]], "total_site_moment_bohr_magnetons": 0.0, "start_made_by": "relaxation in the learned potential PET-OMat", "start_angstrom": {"symbols": ["P", "Ag", "Ag", "Ag", "Ag", "Ag", "Ag", "Ag", "Ag", "Ag", "Ag", "Ag", "Ag", "Ag", "Ag", "Ag", "Ag", "Ag", "Ag", "Ag", "Ag", "Ag", "Ag", "Ag", "Ag", "Ag", "Ag", "Ag", "Ag", "Ag", "Ag", "Ag", "Ag", "Ag", "Ag", "Ag", "Ag", "Ag", "Ag", "Ag", "Ag", "Ag", "Ag", "Ag", "Ag", "Ag", "Ag", "Ag", "Ag", "Ag", "Ag", "Ag", "Ag", "Ag", "Ag", "Ag", "Ag", "Ag", "Ag", "Ag", "Ag", "Ag", "Ag", "Ag", "Ag", "Ag", "Ag", "Ag", "Ag", "Ag", "Ag", "Ag", "Ag", "Ag", "Ag", "Ag", "Ag", "Ag", "Ag", "Ag", "Ag", "Ag", "Ag", "Ag", "Ag", "Ag", "Ag", "Ag", "Ag", "Ag", "Ag", "Ag", "Ag", "Ag", "Ag", "Ag", "Ag", "Ag", "Ag", "Ag", "Ag", "Ag", "Ag", "Ag", "Ag", "Ag", "Ag", "Ag"], "cell": [[12.3144, 0.0, 0.0], [0.0, 12.3144, 0.0], [0.0, 0.0, 12.3144]], "positions": [[0.001141, 0.002503, 0.005775], [0.001141, 2.045299, 2.048571], [2.043938, 0.002503, 2.048571], [2.043938, 2.045299, 0.005775], [0.001141, 0.002503, 4.130357], [0.001141, 2.060414, 6.162975], [2.059052, 0.002503, 6.162975], [2.052803, 2.054164, 4.109152], [0.001141, 0.002503, 8.195593], [0.001141, 2.045299, 10.277379], [2.043938, 0.002503, 10.277379], [2.052803, 2.054164, 8.216798], [0.001141, 4.127086, 0.005775], [0.001141, 6.159703, 2.063686], [2.052803, 4.10588, 2.057436], [2.059052, 6.159703, 0.005775], [0.001141, 4.100569, 4.103841], [0.001141, 6.159703, 6.162975], [2.052533, 4.107435, 6.162975], [2.052533, 6.159703, 4.110707], [0.001141, 4.100569, 8.222109], [0.001141, 6.159703, 10.262265], [2.052803, 4.10588, 10.268514], [2.052533, 6.159703, 8.215243], [0.001141, 8.192321, 0.005775], [0.001141, 10.274107, 2.048571], [2.052803, 8.213526, 2.057436], [2.043938, 10.274107, 0.005775], [0.001141, 8.218837, 4.103841], [0.001141, 10.258993, 6.162975], [2.052533, 8.211971, 6.162975], [2.052803, 10.265242, 4.109152], [0.001141, 8.218837, 8.222109], [0.001141, 10.274107, 10.277379], [2.052803, 8.213526, 10.268514], [2.052803, 10.265242, 8.216798], [4.125724, 0.002503, 0.005775], [4.104518, 2.054164, 2.057436], [6.158341, 0.002503, 2.063686], [6.158341, 2.060414, 0.005775], [4.099208, 0.002503, 4.103841], [4.106073, 2.053895, 6.162975], [6.158341, 0.002503, 6.162975], [6.158341, 2.053895, 4.110707], [4.099208, 0.002503, 8.222109], [4.104518, 2.054164, 10.268514], [6.158341, 0.002503, 10.262265], [6.158341, 2.053895, 8.215243], [4.099208, 4.100569, 0.005775], [4.106073, 6.159703, 2.057167], [6.158341, 4.107435, 2.057167], [6.158341, 6.159703, 0.005775], [4.105801, 4.107163, 4.110435], [4.105339, 6.159703, 6.162975], [6.158341, 4.106701, 6.162975], [6.158341, 6.159703, 4.109973], [4.105801, 4.107163, 8.215515], [4.106073, 6.159703, 10.268784], [6.158341, 4.107435, 10.268784], [6.158341, 6.159703, 8.215977], [4.099208, 8.218837, 0.005775], [4.104518, 10.265242, 2.057436], [6.158341, 8.211971, 2.057167], [6.158341, 10.258993, 0.005775], [4.105801, 8.212243, 4.110435], [4.106073, 10.265512, 6.162975], [6.158341, 8.212705, 6.162975], [6.158341, 10.265512, 4.110707], [4.105801, 8.212243, 8.215515], [4.104518, 10.265242, 10.268514], [6.158341, 8.211971, 10.268784], [6.158341, 10.265512, 8.215243], [8.190959, 0.002503, 0.005775], [8.212164, 2.054164, 2.057436], [10.272745, 0.002503, 2.048571], [10.272745, 2.045299, 0.005775], [8.217475, 0.002503, 4.103841], [8.21061, 2.053895, 6.162975], [10.257631, 0.002503, 6.162975], [10.26388, 2.054164, 4.109152], [8.217475, 0.002503, 8.222109], [8.212164, 2.054164, 10.268514], [10.272745, 0.002503, 10.277379], [10.26388, 2.054164, 8.216798], [8.217475, 4.100569, 0.005775], [8.21061, 6.159703, 2.057167], [10.26388, 4.10588, 2.057436], [10.257631, 6.159703, 0.005775], [8.210882, 4.107163, 4.110435], [8.211344, 6.159703, 6.162975], [10.26415, 4.107435, 6.162975], [10.26415, 6.159703, 4.110707], [8.210882, 4.107163, 8.215515], [8.21061, 6.159703, 10.268784], [10.26388, 4.10588, 10.268514], [10.26415, 6.159703, 8.215243], [8.217475, 8.218837, 0.005775], [8.212164, 10.265242, 2.057436], [10.26388, 8.213526, 2.057436], [10.272745, 10.274107, 0.005775], [8.210882, 8.212243, 4.110435], [8.21061, 10.265512, 6.162975], [10.26415, 8.211971, 6.162975], [10.26388, 10.265242, 4.109152], [8.210882, 8.212243, 8.215515], [8.212164, 10.265242, 10.268514], [10.26388, 8.213526, 10.268514], [10.26388, 10.265242, 8.216798]]}, "relaxed_by_dft_angstrom": {"symbols": ["P", "Ag", "Ag", "Ag", "Ag", "Ag", "Ag", "Ag", "Ag", "Ag", "Ag", "Ag", "Ag", "Ag", "Ag", "Ag", "Ag", "Ag", "Ag", "Ag", "Ag", "Ag", "Ag", "Ag", "Ag", "Ag", "Ag", "Ag", "Ag", "Ag", "Ag", "Ag", "Ag", "Ag", "Ag", "Ag", "Ag", "Ag", "Ag", "Ag", "Ag", "Ag", "Ag", "Ag", "Ag", "Ag", "Ag", "Ag", "Ag", "Ag", "Ag", "Ag", "Ag", "Ag", "Ag", "Ag", "Ag", "Ag", "Ag", "Ag", "Ag", "Ag", "Ag", "Ag", "Ag", "Ag", "Ag", "Ag", "Ag", "Ag", "Ag", "Ag", "Ag", "Ag", "Ag", "Ag", "Ag", "Ag", "Ag", "Ag", "Ag", "Ag", "Ag", "Ag", "Ag", "Ag", "Ag", "Ag", "Ag", "Ag", "Ag", "Ag", "Ag", "Ag", "Ag", "Ag", "Ag", "Ag", "Ag", "Ag", "Ag", "Ag", "Ag", "Ag", "Ag", "Ag", "Ag", "Ag"], "cell": [[12.3144, 0.0, 0.0], [0.0, 12.3144, 0.0], [0.0, 0.0, 12.3144]], "positions": [[0.001141, 0.002503, 0.005775], [0.001141, 2.045299, 2.048571], [2.043937, 0.002503, 2.048571], [2.043937, 2.045299, 0.005775], [0.001141, 0.002503, 4.130357], [0.001141, 2.060414, 6.162975], [2.059052, 0.002503, 6.162975], [2.052802, 2.054164, 4.109152], [0.001141, 0.002503, 8.195593], [0.001141, 2.045299, 10.277379], [2.043937, 0.002503, 10.277379], [2.052802, 2.054164, 8.216798], [0.001141, 4.127085, 0.005775], [0.001141, 6.159703, 2.063686], [2.052802, 4.10588, 2.057436], [2.059052, 6.159703, 0.005775], [0.001141, 4.100569, 4.103841], [0.001141, 6.159703, 6.162975], [2.052533, 4.107435, 6.162975], [2.052533, 6.159703, 4.110707], [0.001141, 4.100569, 8.222109], [0.001141, 6.159703, 10.262265], [2.052802, 4.10588, 10.268514], [2.052533, 6.159703, 8.215243], [0.001141, 8.192321, 0.005775], [0.001141, 10.274107, 2.048571], [2.052802, 8.213526, 2.057436], [2.043937, 10.274107, 0.005775], [0.001141, 8.218837, 4.103841], [0.001141, 10.258993, 6.162975], [2.052533, 8.211971, 6.162975], [2.052802, 10.265242, 4.109152], [0.001141, 8.218837, 8.222109], [0.001141, 10.274107, 10.277379], [2.052802, 8.213526, 10.268514], [2.052802, 10.265242, 8.216798], [4.125724, 0.002503, 0.005775], [4.104518, 2.054164, 2.057436], [6.158341, 0.002503, 2.063686], [6.158341, 2.060414, 0.005775], [4.099207, 0.002503, 4.103841], [4.106073, 2.053895, 6.162975], [6.158341, 0.002503, 6.162975], [6.158341, 2.053895, 4.110707], [4.099207, 0.002503, 8.222109], [4.104518, 2.054164, 10.268514], [6.158341, 0.002503, 10.262265], [6.158341, 2.053895, 8.215243], [4.099207, 4.100569, 0.005775], [4.106073, 6.159703, 2.057167], [6.158341, 4.107435, 2.057167], [6.158341, 6.159703, 0.005775], [4.105801, 4.107163, 4.110435], [4.105339, 6.159703, 6.162975], [6.158341, 4.106701, 6.162975], [6.158341, 6.159703, 4.109973], [4.105801, 4.107163, 8.215515], [4.106073, 6.159703, 10.268784], [6.158341, 4.107435, 10.268784], [6.158341, 6.159703, 8.215977], [4.099207, 8.218837, 0.005775], [4.104518, 10.265242, 2.057436], [6.158341, 8.211971, 2.057167], [6.158341, 10.258993, 0.005775], [4.105801, 8.212243, 4.110435], [4.106073, 10.265512, 6.162975], [6.158341, 8.212705, 6.162975], [6.158341, 10.265512, 4.110707], [4.105801, 8.212243, 8.215515], [4.104518, 10.265242, 10.268514], [6.158341, 8.211971, 10.268784], [6.158341, 10.265512, 8.215243], [8.190959, 0.002503, 0.005775], [8.212164, 2.054164, 2.057436], [10.272745, 0.002503, 2.048571], [10.272745, 2.045299, 0.005775], [8.217475, 0.002503, 4.103841], [8.210609, 2.053895, 6.162975], [10.257631, 0.002503, 6.162975], [10.26388, 2.054164, 4.109152], [8.217475, 0.002503, 8.222109], [8.212164, 2.054164, 10.268514], [10.272745, 0.002503, 10.277379], [10.26388, 2.054164, 8.216798], [8.217475, 4.100569, 0.005775], [8.210609, 6.159703, 2.057167], [10.26388, 4.10588, 2.057436], [10.257631, 6.159703, 0.005775], [8.210881, 4.107163, 4.110435], [8.211343, 6.159703, 6.162975], [10.26415, 4.107435, 6.162975], [10.26415, 6.159703, 4.110707], [8.210881, 4.107163, 8.215515], [8.210609, 6.159703, 10.268784], [10.26388, 4.10588, 10.268514], [10.26415, 6.159703, 8.215243], [8.217475, 8.218837, 0.005775], [8.212164, 10.265242, 2.057436], [10.26388, 8.213526, 2.057436], [10.272745, 10.274107, 0.005775], [8.210881, 8.212243, 4.110435], [8.210609, 10.265512, 6.162975], [10.26415, 8.211971, 6.162975], [10.26388, 10.265242, 4.109152], [8.210881, 8.212243, 8.215515], [8.212164, 10.265242, 10.268514], [10.26388, 8.213526, 10.268514], [10.26388, 10.265242, 8.216798]]}}, {"cell": "close-packed stack, pure, with no fault", "dft_version": "0.2.0", "k_mesh": [15, 15, 5], "energy_eV": -182494.56517566176, "stress_GPa": [[0.1023, 0.0, 0.0], [0.0, 0.1023, 0.0], [0.0, 0.0, -0.0302]], "total_site_moment_bohr_magnetons": 0.0, "start_made_by": "the ideal lattice", "start_angstrom": {"symbols": ["Ag", "Ag", "Ag", "Ag", "Ag", "Ag", "Ag", "Ag", "Ag", "Ag", "Ag", "Ag", "Ag", "Ag", "Ag", "Ag", "Ag", "Ag", "Ag", "Ag", "Ag", "Ag", "Ag", "Ag"], "cell": [[5.805347, -0.0, 0.0], [2.902673, 5.027578, 0.0], [0.0, 0.0, 14.220137]], "positions": [[0.0, 0.0, 0.0], [1.451337, 2.513789, 0.0], [2.902673, -0.0, 0.0], [4.35401, 2.513789, 0.0], [1.451337, 0.83793, 2.370023], [2.902673, 3.351718, 2.370023], [4.35401, 0.83793, 2.370023], [5.805347, 3.351718, 2.370023], [2.902673, 1.675859, 4.740046], [4.35401, 4.189648, 4.740046], [5.805347, 1.675859, 4.740046], [7.256683, 4.189648, 4.740046], [4.35401, 2.513789, 7.110069], [2.902673, 0.0, 7.110069], [1.451337, 2.513789, 7.110069], [-0.0, 0.0, 7.110069], [5.805347, 3.351718, 9.480091], [4.35401, 0.83793, 9.480091], [2.902673, 3.351718, 9.480091], [1.451337, 0.83793, 9.480091], [7.256683, 4.189648, 11.850114], [5.805347, 1.675859, 11.850114], [4.35401, 4.189648, 11.850114], [2.902673, 1.675859, 11.850114]]}, "relaxed_by_dft_angstrom": {"symbols": ["Ag", "Ag", "Ag", "Ag", "Ag", "Ag", "Ag", "Ag", "Ag", "Ag", "Ag", "Ag", "Ag", "Ag", "Ag", "Ag", "Ag", "Ag", "Ag", "Ag", "Ag", "Ag", "Ag", "Ag"], "cell": [[5.805347, 0.0, 0.0], [2.902673, 5.027578, 0.0], [0.0, 0.0, 14.220137]], "positions": [[-0.0, -0.0, 0.0], [1.451336, 2.513789, 0.0], [2.902674, -0.0, 0.0], [4.35401, 2.513789, 0.0], [1.451337, 0.837929, 2.370023], [2.902673, 3.351718, 2.370023], [4.35401, 0.837929, 2.370023], [5.805347, 3.351718, 2.370023], [2.902673, 1.675859, 4.740046], [4.35401, 4.189648, 4.740046], [5.805347, 1.675859, 4.740046], [7.256683, 4.189648, 4.740046], [4.35401, 2.513789, 7.110069], [2.902674, -0.0, 7.110069], [1.451336, 2.513789, 7.110069], [-0.0, -0.0, 7.110069], [5.805347, 3.351718, 9.480091], [4.35401, 0.837929, 9.480091], [2.902673, 3.351718, 9.480091], [1.451337, 0.837929, 9.480091], [7.256683, 4.189648, 11.850114], [5.805347, 1.675859, 11.850114], [4.35401, 4.189648, 11.850114], [2.902673, 1.675859, 11.850114]]}}, {"cell": "close-packed stack, pure, with a fault", "dft_version": "0.2.0", "k_mesh": [15, 15, 5], "energy_eV": -182494.53199913597, "stress_GPa": [[0.1084, -0.0008, 0.0215], [-0.0008, 0.1075, -0.0124], [0.0215, -0.0124, -0.2204]], "total_site_moment_bohr_magnetons": 0.0, "start_made_by": "the ideal lattice", "start_angstrom": {"symbols": ["Ag", "Ag", "Ag", "Ag", "Ag", "Ag", "Ag", "Ag", "Ag", "Ag", "Ag", "Ag", "Ag", "Ag", "Ag", "Ag", "Ag", "Ag", "Ag", "Ag", "Ag", "Ag", "Ag", "Ag"], "cell": [[5.805347, -0.0, 0.0], [2.902673, 5.027578, 0.0], [-1.451337, 0.83793, 14.220137]], "positions": [[0.0, 0.0, 0.0], [1.451337, 2.513789, 0.0], [2.902673, -0.0, 0.0], [4.35401, 2.513789, 0.0], [1.451337, 0.83793, 2.370023], [2.902673, 3.351718, 2.370023], [4.35401, 0.83793, 2.370023], [5.805347, 3.351718, 2.370023], [2.902673, 1.675859, 4.740046], [4.35401, 4.189648, 4.740046], [5.805347, 1.675859, 4.740046], [7.256683, 4.189648, 4.740046], [4.35401, 2.513789, 7.110069], [5.805347, 5.027578, 7.110069], [1.451337, 2.513789, 7.110069], [2.902673, 5.027578, 7.110069], [5.805347, 3.351718, 9.480091], [4.35401, 0.83793, 9.480091], [2.902673, 3.351718, 9.480091], [1.451337, 0.83793, 9.480091], [1.451337, 4.189648, 11.850114], [0.0, 1.675859, 11.850114], [4.35401, 4.189648, 11.850114], [2.902673, 1.675859, 11.850114]]}, "relaxed_by_dft_angstrom": {"symbols": ["Ag", "Ag", "Ag", "Ag", "Ag", "Ag", "Ag", "Ag", "Ag", "Ag", "Ag", "Ag", "Ag", "Ag", "Ag", "Ag", "Ag", "Ag", "Ag", "Ag", "Ag", "Ag", "Ag", "Ag"], "cell": [[5.805347, 0.0, 0.0], [2.902673, 5.027578, 0.0], [-1.451337, 0.83793, 14.220137]], "positions": [[-0.00011, 6.3e-05, 0.003446], [1.451227, 2.513852, 0.003446], [2.902564, 6.3e-05, 0.003446], [4.3539, 2.513852, 0.003446], [1.451288, 0.837958, 2.375123], [2.902624, 3.351747, 2.375123], [4.353961, 0.837958, 2.375123], [5.805298, 3.351747, 2.375123], [2.902654, 1.67587, 4.741737], [4.353991, 4.189659, 4.741737], [5.805328, 1.67587, 4.741737], [7.256664, 4.189659, 4.741737], [4.354029, 2.513778, 7.108378], [5.805366, 5.027567, 7.108378], [1.451356, 2.513778, 7.108378], [2.902692, 5.027567, 7.108378], [5.805396, 3.35169, 9.474992], [4.354059, 0.837901, 9.474992], [2.902722, 3.35169, 9.474992], [1.451386, 0.837901, 9.474992], [1.451446, 4.189585, 11.846668], [0.00011, 1.675796, 11.846668], [4.35412, 4.189585, 11.846668], [2.902783, 1.675796, 11.846668]]}}, {"cell": "close-packed stack, one P, with no fault", "k_mesh": [15, 15, 5], "energy_eV": -175648.92757582708, "stress_GPa": [[0.0058, 0.0, -0.0], [0.0, 0.0058, -0.0], [-0.0, -0.0, -0.0652]], "total_site_moment_bohr_magnetons": 0.0, "start_made_by": "the ideal lattice", "start_angstrom": {"symbols": ["P", "Ag", "Ag", "Ag", "Ag", "Ag", "Ag", "Ag", "Ag", "Ag", "Ag", "Ag", "Ag", "Ag", "Ag", "Ag", "Ag", "Ag", "Ag", "Ag", "Ag", "Ag", "Ag", "Ag"], "cell": [[5.798276, -0.0, -0.0], [2.899138, 5.021454, -0.0], [0.0, 0.0, 14.202817]], "positions": [[0.0, 0.0, 0.0], [1.449569, 2.510727, -0.0], [2.899138, -0.0, -0.0], [4.348707, 2.510727, -0.0], [1.449569, 0.836909, 2.367136], [2.899138, 3.347636, 2.367136], [4.348707, 0.836909, 2.367136], [5.798276, 3.347636, 2.367136], [2.899138, 1.673818, 4.734272], [4.348707, 4.184545, 4.734272], [5.798276, 1.673818, 4.734272], [7.247845, 4.184545, 4.734272], [4.348707, 2.510727, 7.101408], [2.899138, 0.0, 7.101408], [1.449569, 2.510727, 7.101408], [0.0, 0.0, 7.101408], [5.798276, 3.347636, 9.468544], [4.348707, 0.836909, 9.468544], [2.899138, 3.347636, 9.468544], [1.449569, 0.836909, 9.468544], [7.247845, 4.184545, 11.835681], [5.798276, 1.673818, 11.835681], [4.348707, 4.184545, 11.835681], [2.899138, 1.673818, 11.835681]]}, "relaxed_by_dft_angstrom": {"symbols": ["P", "Ag", "Ag", "Ag", "Ag", "Ag", "Ag", "Ag", "Ag", "Ag", "Ag", "Ag", "Ag", "Ag", "Ag", "Ag", "Ag", "Ag", "Ag", "Ag", "Ag", "Ag", "Ag", "Ag"], "cell": [[5.798276, 0.0, 0.0], [2.899138, 5.021454, 0.0], [0.0, 0.0, 14.202817]], "positions": [[-0.0, -0.0, -0.0], [1.449569, 2.510727, -0.0], [2.899138, -0.0, -0.0], [4.348707, 2.510727, -0.0], [1.445768, 0.834715, 2.348363], [2.899138, 3.352025, 2.348363], [4.352508, 0.834715, 2.348363], [5.798276, 3.347636, 2.398584], [2.899138, 1.673818, 4.707452], [4.343989, 4.187269, 4.734203], [5.798276, 1.66837, 4.734203], [7.252563, 4.187269, 4.734203], [4.348707, 2.510727, 7.101408], [2.899138, -0.0, 7.101408], [1.449569, 2.510727, 7.101408], [-0.0, -0.0, 7.101408], [5.798276, 3.347636, 9.495365], [4.353425, 0.834185, 9.468613], [2.899138, 3.353084, 9.468613], [1.444851, 0.834185, 9.468613], [7.251646, 4.186739, 11.854453], [5.798276, 1.669429, 11.854453], [4.344906, 4.186739, 11.854453], [2.899138, 1.673818, 11.804232]]}}, {"cell": "close-packed stack, one P in layer 1 from a fault", "k_mesh": [15, 15, 5], "energy_eV": -175648.92754202237, "stress_GPa": [[-0.0016, -0.0064, -0.0366], [-0.0064, -0.009, 0.0211], [-0.0366, 0.0211, -0.0014]], "total_site_moment_bohr_magnetons": 0.0, "start_made_by": "the ideal lattice", "start_angstrom": {"symbols": ["P", "Ag", "Ag", "Ag", "Ag", "Ag", "Ag", "Ag", "Ag", "Ag", "Ag", "Ag", "Ag", "Ag", "Ag", "Ag", "Ag", "Ag", "Ag", "Ag", "Ag", "Ag", "Ag", "Ag"], "cell": [[5.798276, -0.0, -0.0], [2.899138, 5.021454, -0.0], [-1.449569, 0.836909, 14.202817]], "positions": [[0.0, 0.0, 0.0], [1.449569, 2.510727, -0.0], [2.899138, -0.0, -0.0], [4.348707, 2.510727, -0.0], [1.449569, 0.836909, 2.367136], [2.899138, 3.347636, 2.367136], [4.348707, 0.836909, 2.367136], [5.798276, 3.347636, 2.367136], [2.899138, 1.673818, 4.734272], [4.348707, 4.184545, 4.734272], [5.798276, 1.673818, 4.734272], [7.247845, 4.184545, 4.734272], [4.348707, 2.510727, 7.101408], [5.798276, 5.021454, 7.101408], [1.449569, 2.510727, 7.101408], [2.899138, 5.021454, 7.101408], [5.798276, 3.347636, 9.468544], [4.348707, 0.836909, 9.468544], [2.899138, 3.347636, 9.468544], [1.449569, 0.836909, 9.468544], [1.449569, 4.184545, 11.835681], [0.0, 1.673818, 11.835681], [4.348707, 4.184545, 11.835681], [2.899138, 1.673818, 11.835681]]}, "relaxed_by_dft_angstrom": {"symbols": ["P", "Ag", "Ag", "Ag", "Ag", "Ag", "Ag", "Ag", "Ag", "Ag", "Ag", "Ag", "Ag", "Ag", "Ag", "Ag", "Ag", "Ag", "Ag", "Ag", "Ag", "Ag", "Ag", "Ag"], "cell": [[5.798276, 0.0, 0.0], [2.899138, 5.021454, 0.0], [-1.449569, 0.836909, 14.202817]], "positions": [[0.002489, -0.001437, -0.001886], [1.444823, 2.513467, 0.002289], [2.898551, -0.005485, 0.002833], [4.353164, 2.513977, 0.002833], [1.444971, 0.834064, 2.351885], [2.899303, 3.35304, 2.351885], [4.355089, 0.833224, 2.35125], [5.798507, 3.347502, 2.389146], [2.89984, 1.673413, 4.704339], [4.344782, 4.186811, 4.731902], [5.797778, 1.668786, 4.735497], [7.251954, 4.187493, 4.735497], [4.346415, 2.510702, 7.09884], [5.797152, 5.023452, 7.09884], [1.452185, 2.509217, 7.096548], [2.900693, 5.020556, 7.110253], [5.800644, 3.346269, 9.47343], [4.34797, 0.837335, 9.46988], [2.895721, 3.345259, 9.477436], [1.449919, 0.841057, 9.477436], [1.448749, 4.189128, 11.848799], [-0.004379, 1.672237, 11.848799], [4.347549, 4.185213, 11.818338], [2.901996, 1.672168, 11.852092]]}}, {"cell": "close-packed stack, one P in layer 2 from a fault", "k_mesh": [15, 15, 5], "energy_eV": -175648.906485862, "stress_GPa": [[0.0202, -0.0075, -0.0331], [-0.0075, 0.0116, 0.0191], [-0.0331, 0.0191, -0.1585]], "total_site_moment_bohr_magnetons": 0.0, "start_made_by": "the ideal lattice", "start_angstrom": {"symbols": ["Ag", "Ag", "Ag", "Ag", "P", "Ag", "Ag", "Ag", "Ag", "Ag", "Ag", "Ag", "Ag", "Ag", "Ag", "Ag", "Ag", "Ag", "Ag", "Ag", "Ag", "Ag", "Ag", "Ag"], "cell": [[5.798276, -0.0, -0.0], [2.899138, 5.021454, -0.0], [-1.449569, 0.836909, 14.202817]], "positions": [[0.0, 0.0, 0.0], [1.449569, 2.510727, -0.0], [2.899138, -0.0, -0.0], [4.348707, 2.510727, -0.0], [1.449569, 0.836909, 2.367136], [2.899138, 3.347636, 2.367136], [4.348707, 0.836909, 2.367136], [5.798276, 3.347636, 2.367136], [2.899138, 1.673818, 4.734272], [4.348707, 4.184545, 4.734272], [5.798276, 1.673818, 4.734272], [7.247845, 4.184545, 4.734272], [4.348707, 2.510727, 7.101408], [5.798276, 5.021454, 7.101408], [1.449569, 2.510727, 7.101408], [2.899138, 5.021454, 7.101408], [5.798276, 3.347636, 9.468544], [4.348707, 0.836909, 9.468544], [2.899138, 3.347636, 9.468544], [1.449569, 0.836909, 9.468544], [1.449569, 4.184545, 11.835681], [0.0, 1.673818, 11.835681], [4.348707, 4.184545, 11.835681], [2.899138, 1.673818, 11.835681]]}, "relaxed_by_dft_angstrom": {"symbols": ["Ag", "Ag", "Ag", "Ag", "P", "Ag", "Ag", "Ag", "Ag", "Ag", "Ag", "Ag", "Ag", "Ag", "Ag", "Ag", "Ag", "Ag", "Ag", "Ag", "Ag", "Ag", "Ag", "Ag"], "cell": [[5.798276, 0.0, 0.0], [2.899138, 5.021454, 0.0], [-1.449569, 0.836909, 14.202817]], "positions": [[0.002171, 0.001368, 0.020992], [1.44947, 2.508163, 0.020992], [2.895862, 0.001891, 0.019675], [4.348214, 2.511012, -0.026929], [1.450879, 0.836153, 2.367596], [2.898925, 3.347759, 2.370759], [4.348616, 0.836823, 2.370424], [5.798305, 3.347758, 2.370424], [2.896652, 1.671671, 4.716368], [4.349324, 4.187771, 4.716368], [5.803742, 1.670662, 4.71655], [7.248769, 4.184012, 4.766469], [4.349265, 2.510405, 7.074167], [5.792817, 5.024606, 7.096657], [1.449516, 2.504332, 7.101755], [2.90465, 5.024697, 7.101755], [5.796423, 3.347772, 9.461719], [4.347663, 0.838446, 9.461719], [2.900383, 3.346917, 9.464331], [1.449972, 0.836676, 9.473889], [1.44485, 4.187269, 11.839528], [-0.001307, 1.674573, 11.842849], [4.351785, 4.186575, 11.840053], [2.898919, 1.670137, 11.840053]]}}, {"cell": "close-packed stack, one P in layer 3 from a fault", "k_mesh": [15, 15, 5], "energy_eV": -175648.8920808725, "stress_GPa": [[-0.008, -0.0068, -0.0346], [-0.0068, -0.0159, 0.02], [-0.0346, 0.02, -0.2231]], "total_site_moment_bohr_magnetons": 0.0, "start_made_by": "the ideal lattice", "start_angstrom": {"symbols": ["Ag", "Ag", "Ag", "Ag", "Ag", "Ag", "Ag", "Ag", "P", "Ag", "Ag", "Ag", "Ag", "Ag", "Ag", "Ag", "Ag", "Ag", "Ag", "Ag", "Ag", "Ag", "Ag", "Ag"], "cell": [[5.798276, -0.0, -0.0], [2.899138, 5.021454, -0.0], [-1.449569, 0.836909, 14.202817]], "positions": [[0.0, 0.0, 0.0], [1.449569, 2.510727, -0.0], [2.899138, -0.0, -0.0], [4.348707, 2.510727, -0.0], [1.449569, 0.836909, 2.367136], [2.899138, 3.347636, 2.367136], [4.348707, 0.836909, 2.367136], [5.798276, 3.347636, 2.367136], [2.899138, 1.673818, 4.734272], [4.348707, 4.184545, 4.734272], [5.798276, 1.673818, 4.734272], [7.247845, 4.184545, 4.734272], [4.348707, 2.510727, 7.101408], [5.798276, 5.021454, 7.101408], [1.449569, 2.510727, 7.101408], [2.899138, 5.021454, 7.101408], [5.798276, 3.347636, 9.468544], [4.348707, 0.836909, 9.468544], [2.899138, 3.347636, 9.468544], [1.449569, 0.836909, 9.468544], [1.449569, 4.184545, 11.835681], [0.0, 1.673818, 11.835681], [4.348707, 4.184545, 11.835681], [2.899138, 1.673818, 11.835681]]}, "relaxed_by_dft_angstrom": {"symbols": ["Ag", "Ag", "Ag", "Ag", "Ag", "Ag", "Ag", "Ag", "P", "Ag", "Ag", "Ag", "Ag", "Ag", "Ag", "Ag", "Ag", "Ag", "Ag", "Ag", "Ag", "Ag", "Ag", "Ag"], "cell": [[5.798276, 0.0, 0.0], [2.899138, 5.021454, 0.0], [-1.449569, 0.836909, 14.202817]], "positions": [[0.000248, -0.000143, 0.02854], [1.454648, 2.507795, 0.002493], [2.898346, 0.005296, 0.003946], [4.343724, 2.508765, 0.003946], [1.4519, 0.839356, 2.389726], [2.898185, 3.344394, 2.389726], [4.343559, 0.839881, 2.390726], [5.798126, 3.347723, 2.340768], [2.899237, 1.673761, 4.73367], [4.349059, 4.184342, 4.735261], [5.79893, 1.673651, 4.736146], [7.248317, 4.184062, 4.736146], [4.346078, 2.508562, 7.08075], [5.798836, 5.024813, 7.08075], [1.45482, 2.507695, 7.083015], [2.900361, 5.020748, 7.130985], [5.798248, 3.347652, 9.438553], [4.343004, 0.840202, 9.459078], [2.899308, 3.341297, 9.466375], [1.455144, 0.839932, 9.466375], [1.447684, 4.187956, 11.82804], [-0.003897, 1.673745, 11.82804], [4.349582, 4.18404, 11.833363], [2.902418, 1.671924, 11.841747]]}}], "run_times": ["r²SCAN equation of state in the DFT code (1 atoms): 14 s on 16 vCPUs (Intel Xeon).", "vibrations with the learned potential PET-OMat (108 atoms): 63 s on 16 vCPUs (Intel Xeon).", "search for sites, and vibrations, with the learned potential PET-OMat (108 atoms): 116 s on 16 vCPUs (AMD EPYC).", "r²SCAN relaxation, 4 runs (24 to 108 atoms): 33 to 119 s each on 16 vCPUs (AMD EPYC).", "r²SCAN relaxation, 4 runs (24 atoms): 87 to 253 s each on 60 vCPUs (AMD EPYC).", "search for states of lower symmetry with the learned potential PET-OMat (24 atoms): 22 s on 16 vCPUs (AMD EPYC)."]}